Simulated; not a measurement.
{"material": "amorphous SiO₂/largely crystalline HfO₂ with an oxide layer of 75% Dy and 25% Lu", "family": "dipole layers between amorphous silica and largely crystalline hafnia", "design": {"dopant": "Dy", "codopant": "Lu", "share": 25}, "added_cations_1e14_per_cm2": {"Dy": 5.44, "Lu": 1.81}, "method": "Learned potentials made this structure. NEP89 quenched the two films, and PET-MAD relaxed them, and then, with every mass set to 25 u, melted the middle of the stack at 5000 K, held it at 3200 K for 4.5 ps, cooled it to 1400 K in 9 ps and then to 100 K, and relaxed it. r²SCAN in our DFT code at 500 eV (PAW, Γ point, dipole correction) then relaxed it for up to 12 steps, towards 0.12 eV/Å. Atoms tagged 0 stayed where the potentials put them, and those tagged 2 moved as one body. The undoped stacks' and crystalline oxides' values were calculated beforehand in our DFT code, with the same PAW files. A threshold shift is the vacuum step of a blank, which is the same stack with a layer of HfO₂, less this stack's. The learned potential is poor for open 4f shells, so it melted Y in place of Dy, and only the DFT relaxation tells the two apart. There Dy is trivalent, with its 4f electrons held in the core, so their levels are left out of the gap.", "check_against_measurements": "This method missed its check: for six elements, differences between mean shifts were 0.32 V off, where 0.25 was allowed and predicting no change gives 0.44. That supports a large change's direction, and not its size. The other quantities are unchecked. Measured with Dy alone, in other stacks: about −0.25 V from a 1 nm cap, of which an unknown share reached the interface (Van Elshocht et al., Journal of Vacuum Science and Technology B 27, 209, 2009). No measured shift was compared for Lu.", "limits": "There is no silicon channel, gate metal or fixed charge, and the layer was put at the interface by hand. The potentials have no explicit long-range electrostatics. PET-MAD's energies favour large dipoles more than r²SCAN's do, so it probably exaggerates differences between layers. The slab's free faces can set its gap. The melt's height is fixed by an assumed volume for each oxide, which the added thickness mostly repeats.", "note": "This is one small glass. Its step scatters from glass to glass by 0.6 to 1.2 V, depending on the layer, so only the mean of many is a prediction. A state's shares are as our DFT code divides it among the atoms, and another division would give other shares.", "caution": "Some of these results are doubtful; see the notes after them.", "zero_of_the_shifts": "The blank only adds HfO₂ to HfO₂, which should shift nothing, yet its vacuum step lies 0.26 ± 0.05 V from that of the stack with no layer, for an unknown cause. So the zero of these shifts is unsure by about that much, and those from the blank were mostly more negative than the measured ones.", "threshold_shift_of_all_cells_V": {"mean": -0.38, "standard_error": 0.07, "cells": 128, "mean_from_the_stack_with_no_layer": -0.116}, "r2SCAN": {"vacuum_step_hafnia_less_silica_eV": -0.219, "slab_gap_eV": 3.751, "highest_filled_state_shares": {"Si": 0.0, "O": 0.95, "Hf": 0.05, "Dy": 0.0, "Lu": 0.0}, "lowest_empty_state_shares": {"Si": 0.11, "O": 0.66, "Hf": 0.04, "Dy": 0.13, "Lu": 0.06}, "threshold_shift_V": -1.382, "largest_force_left_eV_per_angstrom": 0.112, "dopants": {"Dy": {"effective_coordination_number": 4.84, "oxygen_bond_angstrom": 2.243, "share_of_its_oxygens_on_Si": 0.57, "share_of_its_oxygens_on_Hf": 0.52}, "Lu": {"effective_coordination_number": 4.3, "oxygen_bond_angstrom": 2.132, "share_of_its_oxygens_on_Si": 0.9, "share_of_its_oxygens_on_Hf": 0.1}}, "Si_O_Si_bridges": 37, "oxygens_on_one_Si": 22, "O_O_bonds": 0}, "structure_from_the_learned_potentials": {"cell_angstrom": [10.5, 10.5, 29.0], "elements": "Si Si Si Si O Si O O O O O O O O Si O Si O O O O Si Si O Si O Si Si O Si O Si O O Si O O Si Si O Si O O O Si O Si O O O O O O O O Si O O O Si O O O O O O Si O O O Si O O O O Hf Hf Hf O O Hf O Hf O Hf O O Hf O O Hf Hf O O Hf Hf O O Hf Hf O O O O Hf O O Hf O Hf O O Hf O O O O O O O Hf O O O O Hf Hf O O O O O Hf Hf O O O O O O O O Hf Hf O O Dy O O O O O Dy O Dy O Lu Dy O Dy O Lu Dy O", "tags": "10110101010010101001100110010000001010010001110011011111001011010101111012222222211112211112212111111122111221212121221211121121221112221212222211111111111111111111", "positions_angstrom": [[6.057, 1.025, 16.689], [0.029, 0.477, 6.164], [5.272, 4.382, 12.134], [0.367, 0.591, 11.061], [0.359, 4.674, 5.525], [0.295, 4.721, 15.114], [9.82, 3.483, 7.547], [8.773, 7.1, 13.737], [0.684, 6.24, 7.735], [3.921, 5.348, 11.94], [0.181, 1.954, 5.513], [3.672, 9.9, 7.817], [9.961, 7.711, 9.952], [10.15, 7.222, 5.536], [4.502, 3.928, 9.477], [7.643, 7.976, 5.614], [10.282, 6.308, 9.16], [6.54, 6.491, 7.412], [8.519, 3.264, 5.244], [3.966, 1.379, 10.191], [4.767, 0.792, 12.693], [5.299, 6.483, 8.424], [2.772, 0.63, 7.215], [4.848, 9.682, 10.58], [8.147, 1.34, 10.25], [7.267, 3.893, 7.467], [9.726, 9.904, 8.685], [5.546, 7.76, 14.977], [4.418, 3.445, 7.916], [9.18, 8.419, 6.041], [9.658, 9.838, 5.365], [4.358, 3.107, 6.345], [4.987, 6.878, 5.334], [2.139, 1.494, 8.443], [2.566, 2.074, 9.861], [1.559, 10.446, 6.373], [7.178, 1.565, 15.697], [0.732, 6.16, 6.105], [6.57, 6.749, 5.824], [5.219, 7.964, 9.025], [3.713, 6.039, 5.996], [9.44, 8.628, 7.66], [3.912, 6.239, 7.6], [5.278, 3.383, 10.801], [4.02, 9.076, 9.213], [4.425, 8.036, 16.131], [8.556, 4.02, 8.422], [9.779, 0.637, 7.609], [6.613, 5.233, 12.232], [2.431, 0.533, 17.73], [2.232, 6.563, 5.603], [1.394, 1.883, 10.959], [5.204, 5.396, 9.568], [9.399, 1.248, 11.337], [8.301, 2.839, 9.57], [8.466, 8.488, 14.619], [7.074, 5.351, 5.174], [8.817, 5.601, 8.745], [0.794, 3.779, 16.36], [9.993, 3.36, 5.936], [0.491, 5.48, 10.385], [0.867, 10.046, 12.174], [3.708, 4.437, 5.648], [0.446, 10.196, 9.704], [3.584, 1.677, 6.256], [5.051, 3.505, 13.468], [7.146, 3.866, 5.842], [2.891, 3.701, 9.92], [2.807, 8.333, 9.926], [8.355, 10.422, 9.449], [5.128, 0.703, 11.146], [5.812, 2.971, 5.612], [6.127, 6.273, 15.137], [0.658, 6.612, 23.774], [7.662, 6.612, 23.766], [4.161, 10.493, 22.296], [5.91, 2.657, 23.396], [7.661, 10.495, 22.298], [5.911, 4.128, 22.004], [9.413, 6.656, 21.811], [9.41, 2.657, 23.403], [7.415, 7.721, 19.038], [4.357, 1.842, 14.361], [7.534, 2.56, 19.965], [2.688, 6.714, 19.623], [5.912, 6.656, 21.811], [9.412, 4.128, 22.012], [2.002, 2.009, 16.403], [4.404, 7.797, 19.302], [4.263, 2.772, 19.741], [0.281, 7.758, 17.069], [7.661, 5.243, 22.293], [7.657, 3.805, 23.824], [0.686, 5.77, 20.12], [0.661, 5.245, 22.299], [5.898, 1.547, 19.731], [5.633, 5.207, 18.039], [1.877, 7.054, 12.614], [0.732, 4.325, 18.568], [2.321, 1.453, 19.711], [4.783, 0.514, 15.828], [9.054, 0.809, 18.035], [2.408, 1.408, 21.814], [2.41, 9.381, 22.012], [9.419, 1.892, 19.754], [1.987, 8.015, 18.155], [1.462, 8.704, 15.503], [0.659, 10.495, 22.299], [5.913, 1.405, 21.813], [5.916, 6.386, 19.576], [2.407, 6.659, 21.815], [0.653, 0.401, 20.167], [4.161, 5.244, 22.295], [10.023, 6.054, 17.919], [4.162, 6.61, 23.769], [0.182, 1.286, 15.788], [9.41, 9.379, 22.007], [4.162, 3.802, 23.822], [0.691, 2.962, 20.092], [5.912, 9.377, 22.007], [8.129, 9.586, 18.492], [7.618, 10.478, 20.161], [7.71, 5.479, 20.189], [0.66, 1.362, 23.774], [2.467, 1.342, 14.453], [9.206, 6.715, 19.665], [2.411, 2.657, 23.399], [9.467, 3.396, 18.303], [7.659, 9.054, 23.824], [0.658, 9.055, 23.825], [9.845, 8.497, 18.794], [2.228, 2.921, 18.224], [4.205, 3.87, 18.029], [2.41, 7.907, 23.4], [4.161, 9.052, 23.823], [0.661, 3.805, 23.826], [0.689, 6.253, 15.561], [7.661, 1.362, 23.773], [9.059, 8.555, 16.157], [4.16, 1.36, 23.768], [2.411, 4.13, 22.01], [9.41, 1.408, 21.817], [5.911, 7.906, 23.396], [9.41, 7.906, 23.397], [4.09, 0.195, 20.013], [5.664, 2.221, 17.734], [0.732, 10.363, 14.368], [4.159, 5.425, 20.231], [6.281, 10.278, 17.758], [4.525, 7.83, 13.667], [6.66, 1.161, 10.867], [9.318, 9.482, 13.666], [9.023, 2.446, 16.44], [9.205, 4.323, 14.978], [3.9, 7.563, 11.646], [2.606, 5.359, 18.136], [1.801, 4.858, 11.835], [2.664, 7.098, 14.859], [6.844, 8.75, 14.753], [3.871, 9.366, 17.867], [1.105, 4.449, 13.74], [7.577, 5.399, 14.045], [10.387, 7.956, 12.036], [3.745, 3.094, 16.061]]}, "structure_after_r2SCAN": {"cell_angstrom": [10.5, 10.5, 29.0], "elements": "Si Si Si Si O Si O O O O O O O O Si O Si O O O O Si Si O Si O Si Si O Si O Si O O Si O O Si Si O Si O O O Si O Si O O O O O O O O Si O O O Si O O O O O O Si O O O Si O O O O Hf Hf Hf O O Hf O Hf O Hf O O Hf O O Hf Hf O O Hf Hf O O Hf Hf O O O O Hf O O Hf O Hf O O Hf O O O O O O O Hf O O O O Hf Hf O O O O O Hf Hf O O O O O O O O Hf Hf O O Dy O O O O O Dy O Dy O Lu Dy O Dy O Lu Dy O", "tags": "10110101010010101001100110010000001010010001110011011111001011010101111012222222211112211112212111111122111221212121221211121121221112221212222211111111111111111111", "positions_angstrom": [[6.166, 0.928, 16.514], [0.029, 0.477, 6.164], [5.45, 4.374, 12.1], [0.505, 0.486, 11.0], [0.359, 4.674, 5.525], [0.333, 4.604, 14.971], [9.82, 3.483, 7.547], [8.836, 6.932, 13.653], [0.684, 6.24, 7.735], [3.957, 5.077, 12.124], [0.181, 1.954, 5.513], [3.672, 9.9, 7.817], [9.971, 7.73, 9.932], [10.15, 7.222, 5.536], [4.53, 3.895, 9.484], [7.643, 7.976, 5.614], [10.276, 6.324, 9.156], [6.54, 6.491, 7.412], [8.519, 3.264, 5.244], [4.191, 1.507, 9.934], [4.74, 1.006, 12.503], [5.299, 6.483, 8.424], [2.772, 0.63, 7.215], [4.97, 9.797, 10.461], [8.266, 1.355, 10.263], [7.267, 3.893, 7.467], [9.726, 9.904, 8.685], [5.668, 7.755, 14.794], [4.418, 3.445, 7.916], [9.18, 8.419, 6.041], [9.658, 9.838, 5.365], [4.358, 3.107, 6.345], [4.987, 6.878, 5.334], [2.139, 1.494, 8.443], [2.678, 2.04, 9.834], [1.559, 10.446, 6.373], [7.27, 1.469, 15.501], [0.732, 6.16, 6.105], [6.57, 6.749, 5.824], [5.27, 7.963, 9.023], [3.713, 6.039, 5.996], [9.44, 8.628, 7.66], [3.912, 6.239, 7.6], [5.445, 3.417, 10.742], [4.084, 9.102, 9.23], [4.548, 8.016, 15.949], [8.556, 4.02, 8.422], [9.779, 0.637, 7.609], [6.552, 5.536, 12.051], [2.564, 0.401, 17.496], [2.232, 6.563, 5.603], [1.62, 1.706, 10.993], [5.052, 5.456, 9.617], [9.579, 1.246, 11.267], [8.358, 2.86, 9.587], [8.594, 8.335, 14.509], [7.074, 5.351, 5.174], [8.817, 5.601, 8.745], [0.888, 3.646, 16.182], [9.993, 3.36, 5.936], [0.469, 5.489, 10.38], [0.954, 9.877, 12.052], [3.708, 4.437, 5.648], [0.52, 10.175, 9.599], [3.584, 1.677, 6.256], [5.724, 3.504, 13.443], [7.146, 3.866, 5.842], [2.929, 3.679, 9.948], [2.943, 8.317, 10.014], [8.388, 10.424, 9.468], [5.243, 0.8, 11.024], [5.812, 2.971, 5.612], [6.191, 6.252, 14.978], [0.783, 6.336, 23.533], [7.786, 6.336, 23.526], [4.286, 10.217, 22.056], [6.035, 2.382, 23.156], [7.785, 10.219, 22.057], [6.035, 3.852, 21.763], [9.537, 6.381, 21.57], [9.534, 2.381, 23.163], [7.528, 7.51, 18.765], [4.572, 1.901, 14.296], [7.658, 2.299, 19.746], [2.807, 6.51, 19.414], [6.036, 6.38, 21.57], [9.536, 3.852, 21.772], [2.151, 1.922, 16.211], [4.514, 7.583, 19.139], [4.391, 2.508, 19.593], [0.413, 7.588, 16.91], [7.786, 4.967, 22.053], [7.781, 3.529, 23.583], [0.799, 5.546, 19.904], [0.786, 4.969, 22.059], [6.033, 1.283, 19.496], [5.785, 5.06, 17.794], [2.048, 6.896, 12.526], [0.838, 4.127, 18.371], [2.434, 1.257, 19.492], [4.903, 0.455, 15.616], [9.178, 0.598, 17.781], [2.532, 1.132, 21.573], [2.534, 9.105, 21.772], [9.543, 1.643, 19.532], [2.106, 7.855, 17.999], [1.598, 8.549, 15.358], [0.783, 10.219, 22.059], [6.037, 1.129, 21.573], [6.061, 6.201, 19.348], [2.531, 6.383, 21.575], [0.787, 0.159, 19.92], [4.285, 4.968, 22.054], [10.152, 5.871, 17.71], [4.287, 6.334, 23.529], [0.349, 1.161, 15.593], [9.534, 9.104, 21.767], [4.286, 3.527, 23.581], [0.815, 2.729, 19.879], [6.036, 9.101, 21.766], [8.262, 9.363, 18.22], [7.779, 10.212, 19.92], [7.83, 5.267, 19.949], [0.785, 1.087, 23.534], [2.676, 1.296, 14.302], [9.32, 6.51, 19.455], [2.535, 2.381, 23.159], [9.586, 3.188, 18.114], [7.784, 8.778, 23.584], [0.782, 8.779, 23.584], [9.963, 8.298, 18.627], [2.384, 2.78, 18.048], [4.332, 3.76, 17.987], [2.534, 7.632, 23.16], [4.286, 8.776, 23.583], [0.785, 3.529, 23.586], [0.823, 6.118, 15.364], [7.785, 1.086, 23.532], [9.134, 8.384, 16.071], [4.284, 1.085, 23.528], [2.535, 3.854, 21.77], [9.534, 1.132, 21.576], [6.036, 7.63, 23.156], [9.534, 7.63, 23.156], [4.2, -0.066, 19.775], [5.765, 2.122, 17.548], [0.994, 10.238, 14.226], [4.275, 5.134, 19.93], [6.379, 10.193, 17.595], [4.642, 7.833, 13.486], [6.806, 1.205, 10.92], [9.534, 9.297, 13.606], [9.151, 2.277, 16.243], [9.241, 4.234, 14.904], [4.164, 7.262, 11.516], [2.7, 5.214, 17.892], [1.832, 4.798, 11.783], [2.837, 6.974, 14.734], [6.988, 8.71, 14.598], [3.964, 9.212, 17.759], [1.046, 4.238, 13.57], [7.546, 5.205, 13.927], [10.498, 7.787, 12.028], [3.875, 3.092, 15.866]]}, "notes_on_the_results": {"known_limit": "Where our DFT code holds a lanthanide's 4f shell in the core, it uses pslibrary's PAW files with an added f projector. That projector was set by agreement with VASP, so a repeat in VASP isn't wholly independent. "}, "run_times": ["melt and quench of 2 cells with the learned potential PET-MAD, 64 runs (164 atoms): 1,991 to 6,834 s each on 4 vCPUs (AMD EPYC, Intel Xeon).", "r²SCAN relaxation in our DFT code, 128 runs (164 atoms): 151 to 884 s each on 16 vCPUs (AMD EPYC, Intel Xeon).", "HSE06 single point in our DFT code, 4 runs (164 atoms): 485 to 964 s each on 16 vCPUs (AMD EPYC, Intel Xeon)."]}